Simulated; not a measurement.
{"series": "Ions by the loss of Cl from HfCl₃₋ₙ(OMe)ₙ, in the gas", "what_changes": "the number of Cl ligands that OMe replaces, n", "about": "These values are gathered from the members' own records, and the series may have further members that aren't given here. A pair of members is compared in the methods that have both. The methods disagree on it if two put it in opposite orders, each by more than any stated margin, and it's otherwise too close to tell if one is within that margin. Signs are counted likewise. A percentage is null where the mean size is within the margin. Agreement between methods doesn't show that they're right.", "quantities": [{"quantity": "the threshold at 0 K of dissociative attachment, with the electron on what is lost, in eV", "methods_and_checks": ["A threshold is the least energy that an electron has to bring for the parts at rest, with no barrier or resonance calculated, and a negative one means that the step gives out energy. Single points in PySCF, in a triple-zeta basis with diffuse functions (quadruple zeta for CCSD(T)), on ωB97X-D3(BJ) structures, with a shared spin–orbit shift and, unless the value is vertical, zero-point energy. A member may never have been made. Each ion has the lowest form that any start reached. Other isomers weren't searched for, and may lie lower. Thresholds of attachment aren't checked against measurements."], "members": [{"member": "e⁻ + HfCl3 → HfCl2 + Cl⁻", "note": "In the reference determinant of CCSD(T), HfCl2 is a mixture of spins (⟨S²⟩ is 0.51, against 0.00 for a pure singlet), which makes CCSD(T) and B2GP-PLYP-D3(BJ) less sure.", "ωB97M-V": 1.46, "PBE0-D3(BJ)": 1.72, "r²SCAN-D4": 1.85, "B2GP-PLYP-D3(BJ)": 1.7, "CCSD(T)": 1.57}, {"member": "e⁻ + HfCl2(OMe) → HfCl(OMe) + Cl⁻", "ωB97M-V": 1.44, "PBE0-D3(BJ)": 1.76, "r²SCAN-D4": 1.87, "B2GP-PLYP-D3(BJ)": 1.59, "CCSD(T)": 1.46}, {"member": "e⁻ + HfCl(OMe)2 → Hf(OMe)2 + Cl⁻", "ωB97M-V": 1.43, "PBE0-D3(BJ)": 1.7, "r²SCAN-D4": 2.05, "B2GP-PLYP-D3(BJ)": 1.57, "CCSD(T)": 1.44}], "agreement": {"margin": 0.05, "all methods": {"on_each_member's_sign": {"agree": 3, "disagree": 0}, "on_each_pair's_order": {"agree": 0, "disagree": 2, "too_close_to_tell": 1}}, "PBE0-D3(BJ) against ωB97M-V": {"on_each_member's_sign": {"agree": 3, "disagree": 0}, "on_each_pair's_order": {"agree": 0, "disagree": 0, "too_close_to_tell": 3}, "mean_difference": 0.283, "mean_absolute_difference_as_percent_of_the_mean_size": 19.6, "mean_absolute_difference_in_changes_between_members_as_percent_of_their_mean_size": null}, "r²SCAN-D4 against ωB97M-V": {"on_each_member's_sign": {"agree": 3, "disagree": 0}, "on_each_pair's_order": {"agree": 0, "disagree": 0, "too_close_to_tell": 3}, "mean_difference": 0.48, "mean_absolute_difference_as_percent_of_the_mean_size": 33.3, "mean_absolute_difference_in_changes_between_members_as_percent_of_their_mean_size": null}, "B2GP-PLYP-D3(BJ) against ωB97M-V": {"on_each_member's_sign": {"agree": 3, "disagree": 0}, "on_each_pair's_order": {"agree": 0, "disagree": 0, "too_close_to_tell": 3}, "mean_difference": 0.177, "mean_absolute_difference_as_percent_of_the_mean_size": 12.2, "mean_absolute_difference_in_changes_between_members_as_percent_of_their_mean_size": null}, "CCSD(T) against ωB97M-V": {"on_each_member's_sign": {"agree": 3, "disagree": 0}, "on_each_pair's_order": {"agree": 0, "disagree": 0, "too_close_to_tell": 3}, "mean_difference": 0.0467, "mean_absolute_difference_as_percent_of_the_mean_size": 3.2, "mean_absolute_difference_in_changes_between_members_as_percent_of_their_mean_size": null}}}, {"quantity": "the threshold at 0 K of dissociative ionisation, in eV", "methods_and_checks": ["A threshold is the least energy that an electron has to bring for the parts at rest, with no barrier or resonance calculated, and a negative one means that the step gives out energy. Single points in PySCF, in a triple-zeta basis with diffuse functions (quadruple zeta for CCSD(T)), on ωB97X-D3(BJ) structures, with a shared spin–orbit shift and, unless the value is vertical, zero-point energy. A member may never have been made. Each ion has the lowest form that any start reached. Other isomers weren't searched for, and may lie lower. The check that follows covers only the members that are marked as within it. On 16 measured thresholds of dissociative ionisation (of halomethanes, three hydrides and three carbonyls), ωB97M-V is off by a mean of 0.25 eV (2.1%), which passes the limit of 3% that was set beforehand, as do its trends."], "members": [{"member": "e⁻ + HfCl3 → HfCl2⁺ + Cl + 2 e⁻", "ωB97M-V": 12.71, "PBE0-D3(BJ)": 12.64, "r²SCAN-D4": 12.76, "B2GP-PLYP-D3(BJ)": 12.68, "CCSD(T)": 12.71}, {"member": "e⁻ + HfCl2(OMe) → HfCl(OMe)⁺ + Cl + 2 e⁻", "ωB97M-V": 12.0, "PBE0-D3(BJ)": 11.91, "r²SCAN-D4": 12.03, "B2GP-PLYP-D3(BJ)": 11.92, "CCSD(T)": 11.99}, {"member": "e⁻ + HfCl(OMe)2 → Hf(OMe)2⁺ + Cl + 2 e⁻", "ωB97M-V": 11.33, "PBE0-D3(BJ)": 11.23, "r²SCAN-D4": 11.36, "B2GP-PLYP-D3(BJ)": 11.23, "CCSD(T)": 11.31}], "agreement": {"margin": 0.05, "all methods": {"on_each_member's_sign": {"agree": 3, "disagree": 0}, "on_each_pair's_order": {"agree": 3, "disagree": 0}}, "PBE0-D3(BJ) against ωB97M-V": {"on_each_member's_sign": {"agree": 3, "disagree": 0}, "on_each_pair's_order": {"agree": 3, "disagree": 0}, "mean_difference": -0.0867, "mean_absolute_difference_as_percent_of_the_mean_size": 0.7, "mean_absolute_difference_in_changes_between_members_as_percent_of_their_mean_size": 2.2}, "r²SCAN-D4 against ωB97M-V": {"on_each_member's_sign": {"agree": 3, "disagree": 0}, "on_each_pair's_order": {"agree": 3, "disagree": 0}, "mean_difference": 0.0367, "mean_absolute_difference_as_percent_of_the_mean_size": 0.3, "mean_absolute_difference_in_changes_between_members_as_percent_of_their_mean_size": 1.4}, "B2GP-PLYP-D3(BJ) against ωB97M-V": {"on_each_member's_sign": {"agree": 3, "disagree": 0}, "on_each_pair's_order": {"agree": 3, "disagree": 0}, "mean_difference": -0.07, "mean_absolute_difference_as_percent_of_the_mean_size": 0.6, "mean_absolute_difference_in_changes_between_members_as_percent_of_their_mean_size": 5.1}, "CCSD(T) against ωB97M-V": {"on_each_member's_sign": {"agree": 3, "disagree": 0}, "on_each_pair's_order": {"agree": 3, "disagree": 0}, "mean_difference": -0.01, "mean_absolute_difference_as_percent_of_the_mean_size": 0.1, "mean_absolute_difference_in_changes_between_members_as_percent_of_their_mean_size": 1.4}}}, {"quantity": "the threshold at 0 K of dissociative attachment, with the electron on what remains, in eV", "methods_and_checks": ["A threshold is the least energy that an electron has to bring for the parts at rest, with no barrier or resonance calculated, and a negative one means that the step gives out energy. Single points in PySCF, in a triple-zeta basis with diffuse functions (quadruple zeta for CCSD(T)), on ωB97X-D3(BJ) structures, with a shared spin–orbit shift and, unless the value is vertical, zero-point energy. A member may never have been made. Each ion has the lowest form that any start reached. Other isomers weren't searched for, and may lie lower. Thresholds of attachment aren't checked against measurements."], "members": [{"member": "e⁻ + HfCl3 → HfCl2⁻ + Cl", "ωB97M-V": 3.79, "PBE0-D3(BJ)": 3.96, "r²SCAN-D4": 4.18, "B2GP-PLYP-D3(BJ)": 3.86, "CCSD(T)": 3.75}, {"member": "e⁻ + HfCl2(OMe) → HfCl(OMe)⁻ + Cl", "ωB97M-V": 4.36, "PBE0-D3(BJ)": 4.46, "r²SCAN-D4": 4.66, "B2GP-PLYP-D3(BJ)": 4.42, "CCSD(T)": 4.3}, {"member": "e⁻ + HfCl(OMe)2 → Hf(OMe)2⁻ + Cl", "ωB97M-V": 4.91, "PBE0-D3(BJ)": 4.96, "r²SCAN-D4": 5.13, "B2GP-PLYP-D3(BJ)": 4.98, "CCSD(T)": 4.84}], "agreement": {"margin": 0.05, "all methods": {"on_each_member's_sign": {"agree": 3, "disagree": 0}, "on_each_pair's_order": {"agree": 3, "disagree": 0}}, "PBE0-D3(BJ) against ωB97M-V": {"on_each_member's_sign": {"agree": 3, "disagree": 0}, "on_each_pair's_order": {"agree": 3, "disagree": 0}, "mean_difference": 0.107, "mean_absolute_difference_as_percent_of_the_mean_size": 2.5, "mean_absolute_difference_in_changes_between_members_as_percent_of_their_mean_size": 10.7}, "r²SCAN-D4 against ωB97M-V": {"on_each_member's_sign": {"agree": 3, "disagree": 0}, "on_each_pair's_order": {"agree": 3, "disagree": 0}, "mean_difference": 0.303, "mean_absolute_difference_as_percent_of_the_mean_size": 7.0, "mean_absolute_difference_in_changes_between_members_as_percent_of_their_mean_size": 15.2}, "B2GP-PLYP-D3(BJ) against ωB97M-V": {"on_each_member's_sign": {"agree": 3, "disagree": 0}, "on_each_pair's_order": {"agree": 3, "disagree": 0}, "mean_difference": 0.0667, "mean_absolute_difference_as_percent_of_the_mean_size": 1.5, "mean_absolute_difference_in_changes_between_members_as_percent_of_their_mean_size": 0.9}, "CCSD(T) against ωB97M-V": {"on_each_member's_sign": {"agree": 3, "disagree": 0}, "on_each_pair's_order": {"agree": 3, "disagree": 0}, "mean_difference": -0.0567, "mean_absolute_difference_as_percent_of_the_mean_size": 1.3, "mean_absolute_difference_in_changes_between_members_as_percent_of_their_mean_size": 2.7}}}]}